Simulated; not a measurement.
{"formula": "CaLaFe2O6", "space_group": "Pmn2_1", "property": "surface energy and band edges", "of": {"face": "(0 1 0)", "termination": "2 O, with Ca at 0.91 Å beneath it as cut"}, "method": {"name": "r²SCAN on a slab, with HSE06 for the band edges that are marked so", "program": "dft", "known_error": "Magnets with a gap are untested, and on ten faces of other crystals ionisation energies were on average 0.8 eV too low in r²SCAN and 0.4 eV off in HSE06, and up to 1.7 and 1.1 too low."}, "notes": ["The slab was started in the crystal's magnetic order, and no other was tried at the face.", "The band edges are the crystal's own, and leave out the face's states in the gap.", "The moments are sizes, for each element's outermost atoms, however deep those lie. Each is within a sphere whose radius is about 0.4 of its atom's shortest bond, so a change in that bond at the face changes the value by that alone.", "The cut breaks 14.6 Ca–O (2.48 to 2.58 Å), 9.7 Fe–O (2.00 to 2.02 Å) and 4.9 La–O (3.05 Å) bonds per nm², for the two new faces together.", "The slab's atoms weren't shaken in DFT, so any distortion that orders the orbitals at the face may have been missed. In our tests with a U on six faces whose ions have a choice of orbitals, shaking lowered two surface energies, by 12 and 23%.", "The slab is bare and stoichiometric. A learned potential (PET-OMat) chose its cut and starting positions, from which r²SCAN relaxed it, with its middle held. A reconstruction may have been missed.", "The remaining notes are on the crystal's structure and ground state.", "r²SCAN can choose the wrong magnetic order, or give one to a crystal that really has none."], "caution": "Some of these results are doubtful; see the notes after them.", "structure": {"cell": {"a": 7.607, "b": 5.527, "c": 5.417}, "sites": [["Ca", "2a", 0, 0.2043, 0], ["La", "2a", 0, 0.7161, 0.4844], ["Fe", "4b", 0.2474, 0.2486, 0.4889], ["O", "2a", 0, 0.2618, 0.5691], ["O", "2a", 0, 0.7604, 0.9335], ["O", "4b", 0.2115, 0.4534, 0.2109], ["O", "4b", 0.2174, 0.9611, 0.2662]], "relaxed_in": "r²SCAN", "starting_structure": "a calculated one from the Materials Project", "slab": {"atoms": 120, "thickness_A": 16.6, "surface_cell": {"a": 9.32, "b": 9.36, "gamma": 70.9}}}, "values": {"surface_energy_J_per_m2": 0.99, "ionisation_energy_eV": 5.42, "electron_affinity_eV": 5.16, "ionisation_energy_hse06_eV": 5.94, "electron_affinity_hse06_eV": 4.97, "gap_at_face_eV": 0.07, "filled_surface_states_above_valence_top_eV": 0.19, "tensile_surface_stress_averaged_over_directions_N_per_m": -0.1, "outer_atoms_move_out_from_slab_middle_A": {"O": -0.22}, "moment_within_spheres_of_topmost_atoms_μB": {"Fe": 2.94}, "their_moment_within_spheres_in_the_crystal_μB": {"Fe": 3.42}}, "ground_state": {"method": "r²SCAN", "program": "dft", "energy_above_hull_meV_per_atom": 5, "magnetic_order": "antiferromagnetic"}, "notes_on_the_results": {"notes": ["HSE06 changes the step in potential across the face by 0.4 eV, far more than usual, so its band edges are less sure.", "In r²SCAN+U (U = 2.5 eV on Fe) the crystal is a metal. Here it's relaxed and cut without the U, which our slabs keep only for closed shells, or for magnets with a clear gap. The slab's d or f electrons may still have settled in other orbitals than the crystal's, which isn't checked directly.", "The remaining notes are on the crystal's structure and ground state.", "In its magnetic order, a distortion strains the crystal by up to 0.2% and shifts atoms by up to 0.04 Å, which is averaged out in the structure that is given.", "Without a U, the gap in r²SCAN of a compound with moments on an open d shell can be several times too narrow."]}, "run_times": {"this_property": ["The learned potential PET-OMat, first guess at the structure, which DFT may not use (40 atoms): 10 s on 4 vCPUs (AMD EPYC).", "The learned potential PET-OMat, screening and relaxations of candidate slabs, 4 runs: from 1.9 min (at most 96 atoms, 1 face) to 8.2 min (at most 200 atoms, 8 faces) on 16 vCPUs (AMD EPYC), summing to 15 min.", "r²SCAN relaxation in a fixed cell, 6 runs (9 k-points, spin-polarised, cell with vacuum): from 2.1 min (80 atoms, 8 steps) to 16 min (120 atoms, 7 steps) on 16 vCPUs, summing to 53 min.", "r²SCAN single point, 16 runs (spin-polarised): from 32 s (40 atoms, 63 k-points) to 16 min (40 atoms, 441 k-points) on 16 vCPUs, summing to 80 min.", "r²SCAN single point, 2 runs (120 atoms, 49 k-points, spin-polarised, cell with vacuum): 14 to 16 min each on 32 vCPUs (Intel Xeon).", "r²SCAN single point with band energies, 5 runs (spin-polarised): from 37 s (40 atoms, 16 k-points, bands at 1 k-point) to 8.3 min (120 atoms, 12 k-points, bands at 14 k-points, cell with vacuum) on 16 vCPUs, summing to 22 min.", "HSE06 single point with band energies, 2 runs (40 atoms, 16 k-points, bands at 6 k-points, spin-polarised): 2.7 to 5.7 min each on 32 vCPUs (Intel Xeon).", "PBEsol+U single point, 2 runs (40 atoms, 9 k-points, spin-polarised): 39 to 54 s each on 4 vCPUs (Intel Xeon).", "PBEsol+U search for the lowest filling of the orbitals (40 atoms, 9 k-points, spin-polarised, light settings): 59 s on 4 vCPUs (Intel Xeon).", "HSE06 single point, 3 runs (80 atoms, spin-polarised, cell with vacuum): from 3.1 min (4 k-points) to 17 min (9 k-points) on 16 vCPUs, summing to 24 min.", "Together these used 72 vCPU-hours.", "These runs were for 4 cuts of its faces together."]}}